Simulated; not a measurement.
{"formula": "Cs3Cu2CdCl9", "space_group": "P-3m1", "property": "relaxed structure and formation energy", "method": {"name": "r²SCAN+rVV10", "program": "dft", "known_error": "On compounds with a large volume per atom in our tests, it missed measured formation enthalpies by 0.06 eV per atom and volumes by 1.7% on average. Its competing phases and elements may have used any of our builds. Put on one zero, their energies agreed within 0.13 meV per atom in nine of ten, but about one magnetic run in fifty ended in another state."}, "notes": ["A learned potential took the relaxation's first steps, and DFT finished it. No distortion of lower symmetry was looked for, except any that an order of spins or orbitals brings, so the crystal may be unstable against one.", "The hull is built from a list of measured and predicted phases of these elements, in the same method. Most of those were relaxed by a learned potential and then loosely by DFT, which in a few left the potential's cell as it was.", "In our tests the cohesive energies of 22 transition metals missed by 0.4 eV per atom on average, and a compound carries its elements' errors in proportion.", "A label such as Cs1 counts that element's sites, in the structure's order.", "The formation energy is relative to bcc Cs, fcc Cu, hcp Cd and Cl₂ molecules.", "Our list of phases has no other structure of this formula, so none was compared.", "Without a U, r²SCAN+rVV10 can turn an insulating oxide or halide with moments into a metal.", "r²SCAN+rVV10 can give a metal moments that are too large, or that the real one lacks, and can choose the wrong order."], "caution": "Some of these results are doubtful; see the notes after them.", "structure": {"cell": {"a": 7.073, "c": 8.679}, "sites": [["Cs", "1a", 0, 0, 0], ["Cs", "2d", "1/3", "2/3", 0.3345], ["Cu", "2d", "1/3", "2/3", 0.8449], ["Cd", "1b", 0, 0, 0.5], ["Cl", "3e", 0.5, 0, 0], ["Cl", "6i", 0.1726, 0.8274, 0.677]], "relaxed_in": "r²SCAN+rVV10", "before_relaxation": {"source": "a calculated one from the Alexandria database", "space_group": "P-3m1", "cell": {"a": 7.194, "c": 8.837}, "sites": [["Cs", "1a", 0, 0, 0], ["Cs", "2d", "1/3", "2/3", 0.3344], ["Cu", "2d", "1/3", "2/3", 0.8443], ["Cd", "1b", 0, 0, 0.5], ["Cl", "3e", 0.5, 0, 0], ["Cl", "6i", 0.1728, 0.8272, 0.6776]]}}, "values": {"formation_energy_eV_per_atom": -1.576, "energy_above_hull_meV_per_atom": 31, "cohesive_energy_eV_per_atom": 3.16, "band_gap_eV": 0.0, "states_at_fermi_level_per_eV_per_atom": 0.05, "unenhanced_sommerfeld_coefficient_mJ_per_K2_per_mol_of_atoms": 0.12, "density_g_per_cm3": 4.23, "volume_Å3_per_atom": 25.07, "magnetic_order": "antiferromagnetic", "kind_of_order_is_decided_in_this_method": true, "net_moment_μB_per_formula_unit": 0.0, "dimensions_of_bonding": 3, "is_polar": false, "nearest_neighbours_Å": {"Cu–Cl": 2.45, "Cd–Cl": 2.61, "Cs–Cl": 3.51}, "neighbours": {"Cs1": "12 Cl (6 at 3.51 and 6 at 3.54 Å) [CsCl₁₂ cuboctahedron]", "Cs2": "12 Cl (6 at 3.54, 3 at 3.55 and 3 at 3.56 Å) [CsCl₁₂ cuboctahedron]", "Cu": "6 Cl at 2.45 Å [CuCl₆ octahedron]", "Cd": "6 Cl at 2.61 Å [CdCl₆ octahedron]", "Cl1": "2 Cu at 2.45 Å (180° apart) and 4 Cs (2 at 3.54 and 2 at 3.55 Å)", "Cl2": "1 Cu at 2.45 Å, 1 Cd at 2.61 Å (Cu–Cl–Cd 179°) and 4 Cs (1 at 3.51, 2 at 3.54 and 1 at 3.56 Å)"}, "lowest_mixture_of_other_formulas": [{"formula": "CsCuCl3", "space_group": "P6_122", "share_of_atoms": 0.667, "formation_energy_eV_per_atom": -1.479, "structure_is_from": "the Materials Project"}, {"formula": "CsCdCl3", "space_group": "P6_3/mmc", "share_of_atoms": 0.333, "formation_energy_eV_per_atom": -1.864, "structure_is_from": "the Materials Project"}], "energy_above_that_mixture_meV_per_atom": 31}, "notes_on_the_results": {"notes": ["The states at the Fermi level are averaged over about 0.1 eV. Its bands overlap so little that this average may be what gives it most of them, so they and the Sommerfeld coefficient are only rough.", "Through its 6 Cl, Cu shares corners with 3 Cu (Cu–Cl–Cu 180°) and 3 Cd. Through its 6 Cl, Cd shares corners with 6 Cu. That count leaves out Cs.", "In its magnetic order, a distortion strains the crystal by up to 1.0% and shifts atoms by up to 0.06 Å, which is averaged out in the structure that is given. Before that averaging, Cu has 6 Cl at 2.36 to 2.49 Å.", "Any gap is under 0.05 eV, as the valence and conduction bands touch or nearly do. They are at most 0.02 eV apart."]}, "run_times": {"relaxation_and_ground_state": ["The learned potential PET-MAD, first guess at the structure, which DFT may not use (15 atoms): 12 s on 4 vCPUs (Intel Xeon).", "r²SCAN+rVV10 single point, 4 runs (15 atoms): from 15 s (4×4×4 k-mesh, light settings) to 46 s (4×4×4 k-mesh, spin-polarised, light settings) on 4 vCPUs (Intel Xeon), summing to 1.8 min.", "r²SCAN+rVV10 single point, 9 runs (spin-polarised): from 10 s (30 atoms, 32 k-points, light settings) to 69 s (30 atoms, 144 k-points) on 16 vCPUs, summing to 3.9 min.", "r²SCAN+rVV10 relaxation, 2 runs (spin-polarised, 5 steps): 14 s (15 atoms, 135 k-points) and 70 s (30 atoms, 60 k-points) on 16 vCPUs (Intel Xeon).", "r²SCAN+rVV10 single point with band energies, 3 runs (30 atoms, 144 k-points, spin-polarised): from 2.1 min (bands at 32 k-points) to 3.3 min (bands at 119 k-points) on 16 vCPUs (Intel Xeon), summing to 8.2 min.", "Together these used 3.7 vCPU-hours."]}}